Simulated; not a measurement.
{"formula": "Ag4AuBi", "space_group": "Pmma", "property": "orbital make-up of the electronic states", "method": {"name": "r²SCAN, with Löwdin's projections of the states", "program": "our DFT code", "known_error": "In our tests on 61 crystals, our DFT code and VASP agreed within 0.05 eV on a centre and 1 point on a share nine times in ten, but another choice of orbitals often changes a share by 10 to 60% of itself, and typically moves a centre by 0.1 eV, or by 0.3 for an early metal's d and 0.7 for a metal's p."}, "notes": ["Our DFT code projects the states on free atoms' orbitals, made orthogonal by Löwdin's method, and our own script averages over energy, so counts and shares are approximate.", "A shell's centre is the mean energy of the middle 80% of its filled states, over all its element's atoms, and its marks are the means around their 10% and 90% points. Its count includes its share of the bonds, so a formally empty shell has one too.", "Energies are from the Fermi level, and states are counted down to −12 eV, or −17 for Bi 6s and Bi 6p. A shell may have gaps between its marks, so its centre is a mean and needn't be a level. Weight in a distant band can pull a mark far out, and the centre too.", "Densities of states are of both spins, and are converged to about 5%, except beside narrow peaks and in dips. Those at the Fermi level are averaged over about 0.1 eV, so beside a steep edge they take in its tail.", "These states are calculated without spin–orbit coupling, which would split Au 5d and Bi 6p."], "caution": "Some of these results are doubtful; see the notes after them.", "structure": {"cell": {"a": 7.915, "b": 4.259, "c": 7.235}, "sites": [["Ag", "2a", 0, 0, 0], ["Ag", "2f", 0.25, 0.5, 0.0186], ["Ag", "4j", 0.0218, 0.5, 0.7014], ["Au", "2e", 0.25, 0, 0.7323], ["Bi", "2e", 0.25, 0, 0.3386]], "relaxed_in": "r²SCAN", "starting_structure": "a calculated one from the Alexandria database"}, "values": {"filled_shells": {"Ag 4d": {"electrons_per_atom": 9.9, "centre_eV": -4.81, "lower_mark_eV": -6.1, "upper_mark_eV": -3.5}, "Au 5d": {"electrons_per_atom": 9.8, "centre_eV": -4.51, "lower_mark_eV": -6.2, "upper_mark_eV": -3.1}, "Bi 6s": {"electrons_per_atom": 1.9, "centre_eV": -11.08, "lower_mark_eV": -11.8, "upper_mark_eV": -4.6}, "Bi 6p": {"electrons_per_atom": 3.6, "centre_eV": -3.04, "lower_mark_eV": -6.1, "upper_mark_eV": -0.6}}, "states_at_the_fermi_level_per_eV_per_atom": 0.25, "mean_states_per_eV_per_atom_in_ranges_from_the_fermi_level": {"−1.5 to 0 eV": 0.3, "−0.3 to 0 eV": 0.24, "0 to 0.3 eV": 0.29, "0 to 1.5 eV": 0.31}, "shares_at_the_fermi_level_percent": {"Bi 6p": 37, "Ag 4d": 10, "Au 5d": 4, "Bi 6s": 2, "the rest": 47}, "states_at_the_fermi_level_per_eV_per_atom_of_its_element": {"Ag 4d": 0.038, "Au 5d": 0.06, "Bi 6s": 0.026, "Bi 6p": 0.55}}, "ground_state": {"method": "r²SCAN", "program": "our DFT code", "energy_above_hull_meV_per_atom": 99, "magnetic_order": "none"}, "notes_on_the_results": {"notes": ["Within 1.5 eV of the Fermi level the density of states, per eV and atom and averaged over about 0.1 eV, is highest (0.39) at −1.20 eV. Within 1.5 eV of the Fermi level it is lowest (0.24) at −0.15 eV.", "The rest of the states lies in shells that aren't named, such as most elements' outer s, or in no orbital, as between the atoms. At the Fermi level it is so large that the named shells are a poor description. Most metals' empty p shells aren't projected on, so their neighbours' counts and shares take in part of that weight."]}, "run_times": {"this_property": ["Our DFT code, r²SCAN single point with density of states (12 atoms, 200 k-points, 1,296-point k-mesh for the density of states): 71 s on 16 vCPUs (Intel Xeon)."]}}